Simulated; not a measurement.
{"formula": "Li2BeGeSe4", "space_group": "I-4", "property": "orbital make-up of the electronic states", "method": {"name": "r²SCAN, with Löwdin's projections of the states", "program": "our DFT code", "known_error": "In our tests on 61 crystals, our DFT code and VASP agreed within 0.05 eV on a centre and 1 point on a share nine times in ten, but another choice of orbitals often changes a share by 10 to 60% of itself, and typically moves a centre by 0.1 eV, or by 0.3 for an early metal's d and 0.7 for a metal's p."}, "notes": ["Our DFT code projects the states on free atoms' orbitals, made orthogonal by Löwdin's method, and our own script averages over energy, so counts and shares are approximate.", "A shell's centre is the mean energy of the middle 80% of its filled states, over all its element's atoms, and its marks are the means around their 10% and 90% points. Its count includes its share of the bonds, so a formally empty shell has one too.", "Energies are from the valence-band top, and states are counted down to −17 eV. A shell may have gaps between its marks, so its centre is a mean and needn't be a level. Weight in a distant band can pull a mark far out, and the centre too.", "The shares of the highest filled and the lowest empty state are means over any states that are degenerate with them. Those within 0.3 eV can differ, since a flatter band nearby can outweigh that state.", "The rest of the states lies in shells that aren't named, such as most elements' outer s, or in no orbital, as between the atoms. Most metals' empty p shells aren't projected on, so their neighbours' counts and shares take in part of that weight.", "These states are calculated without spin–orbit coupling, which would split Se 4p.", "The remaining notes are on the crystal's structure and ground state.", "The gap in r²SCAN is typically 20 to 30% too narrow, by our tests."], "values": {"filled_shells": {"Ge 4s": {"electrons_per_atom": 1.3, "centre_eV": -9.03, "lower_mark_eV": -13.5, "upper_mark_eV": -6.7}, "Ge 4p": {"electrons_per_atom": 2.2, "centre_eV": null, "lower_mark_eV": null, "upper_mark_eV": -1.9}, "Se 4p": {"electrons_per_atom": 4.6, "centre_eV": -1.93, "lower_mark_eV": -4.5, "upper_mark_eV": -0.5}}, "shares_within_0.3_eV_of_the_valence_band_top_percent": {"Se 4p": 96, "Ge 4p": 1, "the rest": 3}, "shares_within_0.3_eV_of_the_conduction_band_bottom_percent": {"Se 4p": 55, "Ge 4s": 30, "Ge 4p": 1, "the rest": 15}, "shares_of_the_highest_filled_state_percent": {"Se 4p": 97, "Ge 4p": 1, "the rest": 2}, "shares_of_the_lowest_empty_state_percent": {"Se 4p": 58, "Ge 4s": 32, "the rest": 10}}, "structure": {"cell": {"a": 5.821, "c": 10.22}, "sites": [["Li", "2a", 0, 0, 0], ["Li", "2c", 0, 0.5, 0.25], ["Be", "2b", 0, 0, 0.5], ["Ge", "2d", 0, 0.5, 0.75], ["Se", "8g", 0.2148, 0.2436, 0.6176]], "relaxed_in": "r²SCAN", "starting_structure": "a calculated one, made by putting other elements into a structure from the Materials Project or the Crystallography Open Database and relaxing it with the learned potential PET-OMat"}, "ground_state": {"method": "r²SCAN", "program": "our DFT code", "energy_above_hull_meV_per_atom": 0, "magnetic_order": "none"}, "notes_on_the_results": {"notes": ["Part of Ge 4p lies far down, among the s bands, which pull its lower mark down to −12.3 eV, and can pull its centre too, which comes out at −4.96 eV, so neither is given as a value."]}, "run_times": {"this_property": ["Our DFT code, r²SCAN single point with density of states (8 atoms, 5×5×5 k-mesh, 11×11×11 k-mesh for the density of states): 11 s on 16 vCPUs (AMD EPYC)."]}}